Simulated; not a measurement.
{"formula": "Ti12PdZn3", "space_group": "P4/mmm", "property": "a calculation that gave no result", "of": {"calculation": "the spins' linear response", "settings": {"transition": "Curie", "functional": "r2SCAN"}}, "method": {"name": "the spins' linear response, for the crystal as relaxed in r²SCAN", "program": "dft"}, "notes": ["The remaining notes are on the crystal's structure and ground state.", "r²SCAN can give a metal moments that are too large, or that the real one lacks, and can choose the wrong order."], "caution": "The crystal's structure or ground state is in some doubt; see the notes after the results.", "structure": {"cell": {"a": 3.997, "c": 16.23}, "sites": [["Ti", "1a", 0, 0, 0], ["Ti", "1b", 0, 0, 0.5], ["Ti", "2g", 0, 0, 0.2527], ["Ti", "4i", 0, 0.5, 0.1278], ["Ti", "4i", 0, 0.5, 0.3762], ["Pd", "1c", 0.5, 0.5, 0], ["Zn", "1d", 0.5, 0.5, 0.5], ["Zn", "2h", 0.5, 0.5, 0.2516]], "relaxed_in": "r²SCAN", "starting_structure": "a calculated one from the Alexandria database"}, "ground_state": {"method": "r²SCAN", "program": "dft", "energy_above_hull_meV_per_atom": 58, "magnetic_order": "ferrimagnetic", "kind_of_order_is_decided_in_this_method": false}, "notes_on_the_results": {"notes": ["The calculation in r²SCAN gave no ordering temperature. The response couldn't be completed, as happens where a moment dies on the finer mesh or the state is unstable, so there are no values.", "The remaining notes are on the crystal's structure and ground state.", "The magnetic order is undecided, since the lowest states are too close to rank with confidence.", "In its magnetic order, a distortion shifts atoms by up to 0.04 Å, which is averaged out in the structure that is given."]}, "run_times": {"this_calculation": ["r²SCAN single point (16 atoms, 64 k-points, spin-polarised, light settings): 34 s on 4 vCPUs (AMD EPYC).", "r²SCAN single point with exchange couplings, stopped by an error (16 atoms, 360 k-points, spin-polarised): 58 min on 16 vCPUs (AMD EPYC).", "Together these used 16 vCPU-hours."]}}